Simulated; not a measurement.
{"formula": "ThRh2Ga", "space_group": "P6_3/mmc", "property": "optical response and colour of a metal", "method": {"name": "r²SCAN", "program": "dft", "known_error": "In our tests on 21 metals, its reflectance near 633 nm missed the measured one by 4 percentage points in the median, but by 19 to 28 in copper, TiN and AuAl₂, and in an earlier test by 38 in VN."}, "notes": ["The spectrum is that of independent particles, without local fields or spin–orbit coupling. The free electrons' damping isn't calculated, but taken as 0.1 eV. The transitions between bands are smeared by 0.1 eV, and their lifetimes, which would smooth peaks and dips, are left out.", "A reflectance is a flat surface's at normal incidence, and the colour is that of its mirror reflection in daylight. They and ε are means over polarisations. The film is free-standing and has that mean ε, and the sunlight is AM1.5G. The sphere is far smaller than the wavelength, and a value for a range is a mean over photon energy. The dip is the lowest clear local minimum from 390 to 750 nm, and its place is only rough.", "The lowest plasmon is taken as the first energy at which ε₁ rises through zero with an ε₂ under 2, or under 5 if that zero is sharp. The strongest peak of energy loss can lie far higher. Over 8 eV ε₁ often grazes zero, so the plasmon can be many eV wide, and another zero could have counted. Its energy hasn't been tested against measurement."], "structure": {"cell": {"a": 4.333, "c": 9.252}, "sites": [["Th", "2c", "1/3", "2/3", 0.25], ["Rh", "4f", "1/3", "2/3", 0.579], ["Ga", "2a", 0, 0, 0]], "relaxed_in": "r²SCAN", "starting_structure": "a calculated one from the Open Quantum Materials Database"}, "values": {"unscreened_plasma_energy_of_free_electrons_eV": 4.07, "least_unscreened_plasma_energy_over_polarisations_eV": 3.49, "polarisation_of_plasmon_and_onset": "across c", "lowest_plasmon_eV": 14.45, "interband_onset_eV": null, "reflectance_percent": {"450 nm": 50, "550 nm": 54, "633 nm": 51, "650 nm": 51}, "permittivity_at_633_nm": {"ε1": 3.0, "ε2": 19}, "dip_in_reflectance": {"wavelength_nm": 650, "reflectance_percent": 51}, "interband_ε2": {"0.5 eV": 72, "0.75 eV": 47, "1 eV": 30, "1.25 eV": 24, "1.5 eV": 25, "2 eV": 19, "3 eV": 12, "5 eV": 11}, "colour_CIELAB": {"L*": 78, "a*": -4, "b*": 3, "C*": 5}, "sunlight_absorbed_by_an_opaque_piece_percent": 42, "daylight_through_a_10_nm_film_percent": 22, "width_of_hyperbolic_range_eV": 0.0, "absorption_of_a_small_sphere_in_water_um2_per_um3": {"400 to 700 nm": 16, "700 to 1350 nm": 5.6}, "mean_interband_ε2_from_800_to_2500_nm": 36}, "ground_state": {"method": "r²SCAN", "program": "dft", "energy_above_hull_meV_per_atom": 10, "magnetic_order": "none"}, "notes_on_the_results": {"notes": ["The free electrons' plasma energy is 4.07 eV (4.3 across c and 3.5 along c). The plasmon is given for light polarised across c, where the crystal conducts best. That polarisation's ε₁ first rises through zero at 1.35 eV, but with an ε₂ of 25 that is too damped to count as a plasmon. The lowest zero that is sharp, or has little loss, is the plasmon at 14.45 eV.", "For light polarised across c, the ε₂ of the transitions between bands is already over 1 at 0.3 eV, the lowest energy that is looked at, so no onset is given. A clear window, in which it stays under 1 just above the plasmon, is looked for only where the plasmon lies under 5 eV.", "At 633 nm, depending on the polarisation, it reflects 52% across c and 48% along c, a contrast of 3 points by the unrounded values.", "The absorption of a small sphere of it in water has no strong, clear peak between 0.5 and 5 eV, but rises to 49 μm² per μm³ by 5 eV. The sphere's plasmon needs ε₁ near −3.5 and a small ε₂.", "From 4.18 eV to 5.05 eV, ε₁ is negative for one polarisation and positive for another, and that is the widest of several such stretches. But to count as hyperbolic it has to be larger in size than ε₂ in both, and no such range is 0.05 eV wide. Within that stretch it comes nearest at 4.76 eV, where ε is −1.6 + 11i across c and 1.7 + 12i along c."]}, "run_times": {"this_property": ["r²SCAN single point with independent-particle optics (8 atoms, 500 k-points, 150 bands, k·p interpolation between the k-points): 98 s on 4 vCPUs (Intel Xeon)."]}}